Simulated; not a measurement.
{"stack_from_the_bottom_up": "Ru(0001) | about 3 O atoms per nm² | Ru(0001)", "subject": "The electrical resistance and the adhesion of a join that holds foreign atoms, such as an etch, a precursor or the air leaves, as at the floor of a via in a chip's wiring.", "series": ["Conductors on both sides of about 3 O atoms per nm² (what changes is the conductor)", "Ru(0001) | about 3 O atoms per nm² | another conductor (what changes is that conductor, and with it the match of the lattices)", "O between two crystals of Ru(0001) (what changes is its amount)", "About 3 foreign atoms per nm² between two crystals of Ru(0001) (what changes is their element)"], "method": {"structure": "Plane-wave PAW r²SCAN in our DFT code, at 0 K, with a smooth cutoff centred on 540 eV and no spin–orbit coupling. The slab has 91 atoms and 57 Å², with vacuum beyond it and a dipole correction. Its crystals share one plane lattice, at which each bulk was relaxed along the normal. Each lead's outer planes keep that bulk's spacing, and the upper ones move as one block. The rest was relaxed with 12 k-points in the plane and 0.2 eV of Gaussian smearing, without spin.", "search": "The learned potentials PET-MAD-XS and PET-MAD proposed forms, in 1,080 relaxations and short anneals. Those varied each crystal's translation and twin, the foreign atoms' places, and the number of each lead's atoms at its face (by whole formula units), which come from or go to its bulk. 4 of 4 independent searches ended within 0.01 J/m² of PET-MAD's lowest. r²SCAN relaxed 13 forms, and the lowest that kept both leads' crystals whole is given. The faces, their orientation and the repeat were chosen, and the foreign atoms were kept at the join and from forming a gas's molecules, so their loss wasn't tried.", "resistance": "Landauer transmission at zero bias between two semi-infinite perfect crystals, from plane-wave PAW DFT in our DFT code, in r²SCAN, PBEsol and LAK (the meta-GGA of Lebeda, Aschebrock and Kümmel), all on one structure. The junction's potential comes from a slab of 190 atoms, with about 15 Å or more of each crystal, k-points that span 38 Å or more, a Gaussian smearing of 0.1 eV and no search for lower electronic states. Each crystal's potential comes from a bulk run of its own. The plane waves fade out smoothly around 540 eV in r²SCAN, 510 eV in PBEsol and 570 eV in LAK. The conductance per area, G, is averaged over the electrons' energies at 300 K, with the atoms at rest, and is summed over 100 inequivalent k-points in r²SCAN, on a fixed mesh of 14×14. With G₁ and G₂ the perfect crystals' ballistic conductances, the specific resistance is 1/G − (1/G₁ + 1/G₂)/2, a formula that takes the arriving electrons' directions to be randomised. 1 fΩ m² is 10⁻¹⁵ Ω m².", "adhesion": "The work of separation is the least that was found for a cut at the join, with the foreign atoms free to take any place on either face, so a fast crack may need more. The leads' atoms only relax after each such move, though that can rebuild a face. None comes from or goes to the bulk on parting, so the faces keep any vacancies of the join. The potentials relaxed 685 partings, and r²SCAN their best 6. Those came from two independent searches, whose works agreed within 0.01 J/m². They tried other places for the foreign atoms only in cuts that ran among them or within about a plane of the nearest, though then from any depth, and only relaxed the other cuts. Each half keeps the stack's plane lattice, and was shaken and relaxed by r²SCAN, with no other search for reconstructions. The energies are single points with 28 k-points and 0.15 eV of smearing, extrapolated to none, each with a search for lower electronic states, which tries other magnetic orders in r²SCAN only. PBEsol and RPBE use r²SCAN's structures, scaled evenly to their own mean volume of the two leads."}, "checks_and_errors": {"resistance": "This method missed its lab check. On sharp joins of 27 pairs of elemental metals, the main method differed from the resistances measured in cold, mostly sputtered multilayers by a factor of 1.8 on average, with 16 too high, and several off by over threefold. A magnet counted by a quarter of the sum of its two spins' resistances. Without the 4 pairs that mix most in those samples the mean factor was 1.6. Where two pairs' measurements differ by over 75%, it ordered them rightly 83% of the time. Through a layer of h-BN it was many orders of magnitude under the one measurement, whose transferred sheet may not have been in clean contact. We found no usable measurement for a conducting liner, a residue or a compound's join. As a second code, SIESTA with TBtrans repeated 88 of our smaller junctions in PBEsol, on the same structures and by the same formula. Of those, 53 had a liner or residue, and 81 were drawn at random. It gave no result on 2 more. It hadn't finished 2 more. Our DFT code's whole resistance differed from SIESTA's by a median 1.9%, and by at most 17%.", "adhesion": "Works of adhesion missed our lab check, on 12 similar pairs, nearly all with Cu. Clean cells at 0 K differed from the measurements, most of which were made hot, by 99% of their size on average (10 too high).", "our_tests_of_these_stacks": "In 12 stacks, longer leads with refined k-points moved the resistance by under 4%, but by 9% through graphene. In eight, denser k-points moved the work by under 1%. The structure is far less sure. Nearly tied forms have differed twofold in resistance. In ten such joins a repeat of 1.6 to 2 times the area, with nearly the same amount, changed the resistance by a median 11% and by up to 33%. It changed the work by a median 11% and by up to 43%, except that the weakest join's doubled. Those changes include any misses of the searches. In 12 drawn at random, a search of twice the effort from another seed ended over 0.01 J/m² lower twice and higher twice, by up to 0.09 J/m² (about 4% of a typical work). ", "limits": "A join with foreign atoms is in the lowest form that was found with the conductors' faces free to rearrange, and not as a process would leave it. Leads of one conductor are aligned or twinned, so their clean join has no ordinary grain boundary and little or no resistance, whereas two conductors' has its own. The repeat is too small for wide islands. Semilocal functionals can make an oxide or a halide conduct too well."}, "layers_in_r²SCAN": {"lower Ru": {"crystal": "hcp", "surface_cells": 9, "principal_strains_in_the_plane_percent": [0.0, 0.0], "strain_along_the_normal_percent": 0.0}, "O": {"atoms": {"O": 2}, "atoms_per_nm2": 3.5, "range_of_their_heights_A": 2.24}, "upper Ru": {"crystal": "hcp", "surface_cells": 9, "principal_strains_in_the_plane_percent": [0.0, 0.0], "strain_along_the_normal_percent": 0.0, "least_angle_between_its_closest_rows_and_those_of_the_crystal_below_deg": 0}, "the_conductor's_atoms_at_the_join_beyond_two_perfect_faces": -1}, "resistance": {"by_method": {"r²SCAN": {"specific_resistance_fOhm_m2": 0.195, "conductance_per_fOhm_m2": 1.275, "perfect_crystal's_ballistic_conductance_per_fOhm_m2": 1.7, "percent_of_channels_reflected": 24.9, "change_in_the_resistance_on_every_other_k_point_percent": 1.8}, "PBEsol": {"specific_resistance_fOhm_m2": 0.198, "conductance_per_fOhm_m2": 1.266, "perfect_crystal's_ballistic_conductance_per_fOhm_m2": 1.69, "percent_of_channels_reflected": 25.1, "change_in_the_resistance_on_every_other_k_point_percent": 1.7}, "LAK": {"specific_resistance_fOhm_m2": 0.195, "conductance_per_fOhm_m2": 1.281, "perfect_crystal's_ballistic_conductance_per_fOhm_m2": 1.71, "percent_of_channels_reflected": 25.0, "change_in_the_resistance_on_every_other_k_point_percent": -0.3}}, "range_across_methods_as_percent_of_their_mean": 1.5, "what_it_adds_to_a_via_of_10_by_10_nm_in_r²SCAN_ohm": 1.95}, "adhesion": {"the weakest cut": {"work_of_separation_J_m2": {"r²SCAN": 4.27, "PBEsol": 4.63, "RPBE": 3.44}, "O_atoms_on_each_half": {"lower": 1, "upper": 1}, "outer_layers_of_each_relaxed_half_ending_at_its_face": {"lower": "9 Ru / 9 Ru / 1 O", "upper": "9 Ru / 8 Ru / 1 O"}, "work_functions_of_the_parted_faces_in_r²SCAN_eV": {"lower half": 5.12, "upper half": 4.99}}}, "with_copper_for_comparison": {"Cu(111) | about 3 O atoms per nm² | Cu(111)": {"specific_resistance_fOhm_m2": {"r²SCAN": 0.345, "PBEsol": 0.337, "LAK": 0.352}, "work_of_separation_J_m2": {"r²SCAN": 2.54, "PBEsol": 2.65, "RPBE": 1.66}}}, "bonds_and_charges_in_r²SCAN": {"O": {"its_atoms": {"O": {"atoms": 2, "mean_bader_charge_e": -0.87}}, "their_neighbours": {"O-O": {"shortest_A": 2.24}, "O-Ru": {"shortest_A": 1.94, "within_2.53_A": {"for_each_atom": 3.0, "mean_A": 1.94}}}, "the_leads'_atoms_within_its_range_of_heights": {"Ru": {"atoms": 8, "mean_bader_charge_e": 0.04}}, "the_leads'_atoms_that_it_touches_beyond_that_range": {"Ru": {"atoms": 6, "mean_bader_charge_e": 0.24}}}, "the leads' deeper relaxed planes": {"lower Ru": {"Ru": {"atoms": 18, "mean_bader_charge_e": 0.0}}, "upper Ru": {"Ru": {"atoms": 15, "mean_bader_charge_e": 0.0}}}, "net_bader_charge_e_per_nm2": {"O": -3.0}}, "notes": ["From the bottom up, the repeat's layers of atoms around the O are 9 Ru / 9 Ru / 1 O / 8 Ru / 1 O / 9 Ru / 9 Ru, with 2.1, 1.0, 1.1, 1.1, 1.0 and 2.1 Å between their mean heights. The plane there that the fewest bonds between the leads' atoms cross has 89% as many as in the lower crystal, counting a bond as fading from 2.72 to 3.04 Å.", "On parting, 1 Ru of the leads moved by over 1 Å (up to 2.8), and the work includes whatever that rebuilding gains."], "structure": {"about": "The relaxed slab. Its first 18 atoms and its next 18 are perfect crystal, which the lower and the upper lead continue.", "cell_A": [[8.1131, 0.0, 0.0], [-4.0565, 7.0261, 0.0], [0.0, 0.0, 33.0]], "atoms_A": [["Ru", 0.0, 0.0, 8.631], ["Ru", -1.352, 2.342, 8.631], ["Ru", -2.704, 4.684, 8.631], ["Ru", 2.704, 0.0, 8.631], ["Ru", 1.352, 2.342, 8.631], ["Ru", 0.0, 4.684, 8.631], ["Ru", 5.409, 0.0, 8.631], ["Ru", 4.057, 2.342, 8.631], ["Ru", 2.704, 4.684, 8.631], ["Ru", -2.704, 6.245, 6.5], ["Ru", 0.0, 1.561, 6.5], ["Ru", -1.352, 3.903, 6.5], ["Ru", 0.0, 6.245, 6.5], ["Ru", 2.704, 1.561, 6.5], ["Ru", 1.352, 3.903, 6.5], ["Ru", 2.704, 6.245, 6.5], ["Ru", 5.409, 1.561, 6.5], ["Ru", 4.057, 3.903, 6.5], ["Ru", -0.001, 1.563, 23.615], ["Ru", -1.353, 3.906, 23.615], ["Ru", -2.705, 6.248, 23.615], ["Ru", 2.704, 1.563, 23.615], ["Ru", 1.352, 3.906, 23.615], ["Ru", -0.001, 6.248, 23.615], ["Ru", 5.408, 1.563, 23.615], ["Ru", 4.056, 3.906, 23.615], ["Ru", 2.704, 6.248, 23.615], ["Ru", -1.353, 2.344, 25.746], ["Ru", -2.705, 4.686, 25.746], ["Ru", -0.001, 0.002, 25.746], ["Ru", 1.352, 2.344, 25.746], ["Ru", -0.001, 4.686, 25.746], ["Ru", 2.704, 0.002, 25.746], ["Ru", 4.056, 2.344, 25.746], ["Ru", 2.704, 4.686, 25.746], ["Ru", 5.408, 0.002, 25.746], ["Ru", -2.763, 6.211, 15.014], ["Ru", -0.011, 1.567, 15.046], ["Ru", -1.353, 3.889, 15.046], ["Ru", 0.058, 6.211, 15.014], ["Ru", 2.704, 1.631, 15.013], ["Ru", 1.347, 3.9, 15.031], ["Ru", 2.704, 6.249, 15.031], ["Ru", 5.419, 1.567, 15.046], ["Ru", 4.06, 3.9, 15.031], ["Ru", -0.002, 0.0, 12.9], ["Ru", -1.352, 2.341, 12.887], ["Ru", -2.705, 4.682, 12.9], ["Ru", 2.704, -0.002, 12.869], ["Ru", 1.35, 2.342, 12.9], ["Ru", 0.0, 4.682, 12.9], ["Ru", 5.41, 0.0, 12.9], ["Ru", 4.058, 2.342, 12.9], ["Ru", 2.704, 4.682, 12.887], ["Ru", -2.708, 6.243, 10.748], ["Ru", -0.001, 1.562, 10.742], ["Ru", -1.352, 3.902, 10.742], ["Ru", 0.004, 6.243, 10.748], ["Ru", 2.704, 1.565, 10.748], ["Ru", 1.351, 3.902, 10.751], ["Ru", 2.704, 6.246, 10.751], ["Ru", 5.409, 1.562, 10.742], ["Ru", 4.058, 3.902, 10.751], ["Ru", -1.353, 2.344, 17.183], ["Ru", 5.371, 4.621, 17.182], ["Ru", 8.038, 0.002, 17.181], ["Ru", 1.314, 2.408, 17.181], ["Ru", 0.037, 4.621, 17.182], ["Ru", 4.094, 2.408, 17.181], ["Ru", 2.704, 4.685, 17.184], ["Ru", 5.483, 0.002, 17.181], ["Ru", -0.016, 1.573, 19.331], ["Ru", -1.353, 3.886, 19.331], ["Ru", -2.764, 6.214, 19.359], ["Ru", 2.704, 1.632, 19.359], ["Ru", 1.347, 3.903, 19.349], ["Ru", 0.059, 6.214, 19.359], ["Ru", 5.424, 1.573, 19.332], ["Ru", 4.06, 3.903, 19.349], ["Ru", 2.704, 6.253, 19.349], ["Ru", -1.353, 2.345, 21.502], ["Ru", -2.707, 4.685, 21.489], ["Ru", -0.003, 0.001, 21.489], ["Ru", 1.351, 2.347, 21.488], ["Ru", 0.002, 4.685, 21.489], ["Ru", 2.704, 0.002, 21.513], ["Ru", 4.057, 2.347, 21.488], ["Ru", 2.704, 4.685, 21.504], ["Ru", 5.41, 0.001, 21.489], ["O", 2.704, 0.002, 18.308], ["O", 2.704, 0.002, 16.066]]}, "run_times": ["r²SCAN relaxation of a bulk crystal, in our DFT code (2 atoms): 13 s on 8 vCPUs (AMD EPYC).", "r²SCAN relaxation of the bulk crystals on their common plane lattice, in our DFT code (2 atoms): 13 s on 8 vCPUs (AMD EPYC).", "search for the stack's forms with the learned potentials PET-MAD-XS and PET-MAD, 4 runs (91 atoms): 1,007 to 2,162 s each on 16 vCPUs (AMD EPYC, Intel Xeon).", "r²SCAN relaxation of the stack, in our DFT code, 13 runs (90 to 92 atoms): 139 to 446 s each on 16 vCPUs (AMD EPYC).", "r²SCAN single point of a strained bulk crystal, in our DFT code (2 atoms): 27 s on 8 vCPUs (AMD EPYC).", "r²SCAN single point, in our DFT code (91 atoms): 48 s on one H200.", "search for the weakest cut with the learned potentials PET-MAD-XS and PET-MAD, 2 runs (91 atoms): 95 to 141 s each on 16 vCPUs (AMD EPYC).", "r²SCAN relaxation of one of the parted halves, in our DFT code, 8 runs (45 to 54 atoms): 9 to 15 s each on one H200.", "r²SCAN relaxation of one of the parted halves, in our DFT code, 3 runs (36 to 37 atoms): 51 to 82 s each on 16 vCPUs (AMD EPYC).", "r²SCAN relaxation of one of the parted halves, in our DFT code (55 atoms): 11 s on one H100.", "r²SCAN single point, in our DFT code, 2 runs (36 to 55 atoms): 516 to 1,334 s each on 16 vCPUs (AMD EPYC).", "PBEsol relaxation of a bulk crystal, in our DFT code (2 atoms): 8 s on 16 vCPUs (AMD EPYC).", "PBEsol single point, in our DFT code, 2 runs (55 to 91 atoms): 16 to 25 s each on one H200.", "RPBE relaxation of a bulk crystal, in our DFT code (2 atoms): 6 s on 16 vCPUs (AMD EPYC).", "RPBE single point, in our DFT code, 2 runs (55 to 91 atoms): 21 to 26 s each on one H200.", "PBEsol single point, in our DFT code (36 atoms): 200 s on 16 vCPUs (AMD EPYC).", "RPBE single point, in our DFT code (36 atoms): 275 s on 16 vCPUs (AMD EPYC).", "r²SCAN transmission in our DFT code (190 atoms): 110 s on one H200.", "PBEsol transmission in our DFT code (190 atoms): 103 s on one H100.", "LAK transmission in our DFT code (190 atoms): 129 s on one H200."]}